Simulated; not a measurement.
{"formula": "SrAl2Sn2", "space_group": "I4/mmm", "property": "relaxed structure and formation energy", "method": {"name": "r²SCAN", "program": "dft", "known_error": "On alloys and other crystals with few anions or none in our tests, it missed measured formation enthalpies by 0.05 eV per atom and volumes by 1.5% on average. Its competing phases and elements may have used any of our builds. Put on one zero, their energies agreed within 0.13 meV per atom in nine of ten, but about one magnetic run in fifty ended in another state."}, "notes": ["A learned potential took the relaxation's first steps, and DFT finished it. No distortion of lower symmetry was looked for, except any that an order of spins or orbitals brings, so the crystal may be unstable against one.", "The values with spin–orbit coupling rest on a further run, with no atom moved. All the others leave it out.", "The hull is built from a list of measured and predicted phases of these elements, in the same method. Most of those were relaxed by a learned potential and then loosely by DFT, which in a few left the potential's cell as it was.", "The states at the Fermi level are averaged over about 0.1 eV.", "The formation energy is relative to fcc Sr (ferromagnetic in r²SCAN, unlike the real metal; the moments lower that metal by about 8 meV per Sr atom), fcc Al and grey Sn.", "r²SCAN puts grey tin, the reference for Sn, about 0.1 eV per atom too far below white tin, the metal (against the real difference in Mehl et al., arXiv:2010.07168). So a metal's formation energy can be about 0.1 eV too high for each Sn atom, as our fit to measured intermetallics also finds, with a wide scatter. That changes its energy above the hull only where elemental Sn is a competing phase."], "values": {"formation_energy_eV_per_atom": -0.27, "energy_above_hull_meV_per_atom": 93, "cohesive_energy_eV_per_atom": 3.37, "band_gap_eV": 0.0, "states_at_fermi_level_per_eV_per_atom": 0.33, "unenhanced_sommerfeld_coefficient_mJ_per_K2_per_mol_of_atoms": 0.77, "density_g_per_cm3": 4.76, "volume_Å3_per_atom": 26.45, "magnetic_order": "none", "formation_energy_with_spin_orbit_eV_per_atom": -0.27, "band_gap_with_spin_orbit_eV": 0.0, "states_at_fermi_level_with_spin_orbit_per_eV_per_atom": 0.33, "dimensions_of_bonding": 3, "is_polar": false, "nearest_neighbours_Å": {"Al–Al": 2.58, "Al–Sn": 2.84, "Sr–Sn": 3.63}, "neighbours": {"Sr": "8 Sn at 3.63 Å and 10 Al (8 at 3.78 and 2 at 3.93 Å)", "Al": "1 Al at 2.58 Å, 4 Sn at 2.84 Å and 5 Sr (4 at 3.78 and 1 at 3.93 Å)", "Sn": "4 Al at 2.84 Å, 4 Sn at 3.56 Å and 4 Sr at 3.63 Å"}, "lowest_mixture_of_other_formulas": [{"formula": "SrSn2", "space_group": "P6_3mc", "share_of_atoms": 0.6, "formation_energy_eV_per_atom": -0.604, "structure_is_by_analogy": true}, {"formula": "Al", "share_of_atoms": 0.4}], "energy_above_that_mixture_meV_per_atom": 93}, "structure": {"cell": {"a": 5.031, "c": 10.449}, "sites": [["Sr", "2a", 0, 0, 0], ["Al", "4e", 0, 0, 0.3765], ["Sn", "4d", 0, 0.5, 0.25]], "relaxed_in": "r²SCAN", "before_relaxation": {"source": "a calculated one from the Alexandria database", "space_group": "I4/mmm", "cell": {"a": 5.06, "c": 10.478}, "sites": [["Sr", "2a", 0, 0, 0], ["Al", "4e", 0, 0, 0.3774], ["Sn", "4d", 0, 0.5, 0.25]]}}, "notes_on_the_results": {"notes": ["Another structure of this formula, one built by analogy with a form of SrAl₂Ge₂, in space group P-3m1, lies 47 meV per atom below the crystal. That structure has a formation energy of −0.317 eV per atom and 28.1 Å³ per atom, and is listed with 5 atoms in its primitive cell. On its own mesh of k-points, that structure's gap is zero in r²SCAN.", "No moments survive from a start with parallel spins."]}, "run_times": {"relaxation_and_ground_state": ["The learned potential PET-MAD, first guess at the structure, which DFT may not use (5 atoms): 11 s on 4 vCPUs (AMD EPYC).", "r²SCAN single point, 4 runs (5 atoms): from 4 s (245 k-points, light settings) to 9 s (75 k-points, spin-polarised) on 4 vCPUs, summing to 25 s.", "r²SCAN relaxation (5 atoms, 288 k-points, 4 steps): 10 s on 4 vCPUs (Intel Xeon).", "r²SCAN single point with band energies (5 atoms, 400 k-points, bands at 153 k-points): 8 s on 4 vCPUs (AMD EPYC).", "r²SCAN single point with density of states (5 atoms, 147 k-points, 1,176-point k-mesh for the density of states): 6 s on 4 vCPUs (AMD EPYC).", "r²SCAN+SOC single point with density of states (5 atoms, 147 k-points, 1,176-point k-mesh for the density of states): 12 s on 16 vCPUs (Intel Xeon).", "Together these used 7.2 vCPU-minutes."]}}